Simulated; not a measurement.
{"formula": "ZrO2", "space_group": "I4_1/amd", "property": "spin–orbit splittings at the band edges", "method": {"name": "r²SCAN with spin–orbit coupling", "program": "dft", "known_error": "In our tests on 11 semiconductors with no atom heavier than tellurium, r²SCAN's split-off energies were typically 5% under the measured ones (in Carrier and Wei, arXiv:cond-mat/0403409), while its gaps are usually too narrow, and its spin splittings have had only one test against measurement (Sakano et al., arXiv:1205.3005)."}, "notes": ["The bands, and so the gap, were made self-consistent with spin–orbit coupling, with no atom moved.", "The crystal has an inversion, which with time reversal keeps every level twofold, so no band's spins are split.", "Coordinates of k are in the reciprocal axes of the conventional cell.", "The remaining notes are on the crystal's structure and ground state.", "The gap in r²SCAN is typically 20 to 30% too narrow, by our tests."], "values": {"r²SCAN_gap_without_the_coupling_eV": 4.49, "r²SCAN_gap_with_the_coupling_eV": 4.49, "valence_top_at": "zone-boundary point k = (0, 0, 1)", "conduction_bottom_at": "Γ", "valence_spin_splitting_meV": 0, "valence_spin_splitting_coefficient_α_eV_Å": 0, "conduction_spin_splitting_meV": 0, "conduction_spin_splitting_coefficient_α_eV_Å": 0}, "measured": ["Measured on ZrO2 (phase not stated): band gap 5.8 eV.", "Measured on ZrO2 (phase not stated): band gap 5.8 eV (indirect)."], "structure": {"origin_choice": 2, "cell": {"a": 4.014, "c": 10.695}, "sites": [["Zr", "4a", 0, 0.75, 0.125], ["O", "8e", 0, 0.25, 0.0764]], "relaxed_in": "r²SCAN", "starting_structure": "a calculated one from the Alexandria database"}, "ground_state": {"method": "r²SCAN", "program": "dft", "energy_above_hull_meV_per_atom": 48, "magnetic_order": "none"}, "notes_on_the_results": {"notes": ["Without the coupling, neither edge is a threefold level that lies clear of the other bands, so no split-off energy is given.", "The remaining notes are on the crystal's structure and ground state.", "The crystal lies 48 meV per atom above another structure of this formula, a measured one (COD 2300296) in space group P2_1/c."]}, "run_times": {"this_property": ["r²SCAN+SOC single point with band energies (6 atoms, 128 k-points, with a search for the band edges over many further k-points): 2 s on 16 vCPUs (AMD EPYC)."]}}